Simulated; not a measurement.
{"formula": "LaMg11Al", "space_group": "C2/m", "property": "plasma frequency and Fermi velocity", "method": {"name": "r²SCAN", "program": "The DFT code and BoltzTraP2 26.3.1", "known_error": "In our tests on 28 metals, its plasma frequencies missed the measured ones by 13% in the median and were mostly too high, most of all in the magnets Fe and FeSn, at 1.7 and 2.6 times the measured."}, "notes": ["BoltzTraP2 interpolated the bands from 1525 irreducible k-points. The sums over the Fermi surface are at 300 K, without spin–orbit coupling. The plasma frequency is Drude's, unscreened. All electrons are taken to have one mean free path λ, which isn't calculated. Correlations that make electrons heavier are left out."], "values": {"plasma_frequency_eV": 4.22, "rms_fermi_velocity_1e5_m_per_s": 6.6, "resistivity_times_mean_free_path_1e-16_ohm_m2": 19.8, "lowest_plasma_frequency_eV": 3.58, "highest_plasma_frequency_eV": 5.21, "resistivity_times_mean_free_path_along_best_axis_1e-16_ohm_m2": 13.8, "resistivity_times_mean_free_path_along_worst_axis_1e-16_ohm_m2": 25.8}, "structure": {"cell": {"a": 5.833, "b": 14.522, "c": 7.744, "beta": 111.8}, "sites": [["La", "2a", 0, 0, 0], ["Mg", "2c", 0, 0, 0.5], ["Mg", "4e", 0.25, 0.25, 0], ["Mg", "8j", 0.1054, 0.3941, 0.2176], ["Mg", "8j", 0.1805, 0.1743, 0.3564], ["Al", "2d", 0, 0.5, 0.5]], "relaxed_in": "r²SCAN", "starting_structure": "a calculated one from the Materials Project"}, "ground_state": {"method": "r²SCAN", "program": "dft", "energy_above_hull_meV_per_atom": 12, "magnetic_order": "none"}, "notes_on_the_results": {"notes": ["The plasma frequency is 5.21 eV at 4° from a, 3.67 along b and 3.58 at 4° from the normal to the ab plane, with a root mean square of 4.22. On their own k-mesh, these sums have 0.37 states per eV and atom at the Fermi level.", "The resistivity times λ is 13.8 × 10⁻¹⁶ Ω m² at 3° from a, 24.6 along b and 25.8 at 3° from the normal to the ab plane, with a harmonic mean of 19.8."]}, "run_times": {"this_property": ["r²SCAN single point with band energies, 7 runs (13 atoms, 192 k-points): from 13 s (bands at 93 k-points) to 50 s (bands at 1,525 k-points) on 16 vCPUs (AMD EPYC), summing to 2.6 min.", "BoltzTraP2, band interpolation and Boltzmann transport, 4 runs (13 atoms): from 5 s (5 bands, 93 irreducible k-points) to 14 s (6 bands, 1,525 irreducible k-points) on 4 vCPUs (AMD EPYC), summing to 32 s.", "Together these used 44 vCPU-minutes."]}}